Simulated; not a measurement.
{"formula": "WRu2Ir", "space_group": "Ama2", "property": "Mössbauer parameters", "of": {"nucleus": "99Ru"}, "method": {"name": "r²SCAN", "program": "dft", "known_error": "In our tests its isomer shifts missed 11 measured ones by 0.06 mm/s on average, of a range of 1.9."}, "notes": ["The parameters are for atoms at rest. Velocities are for the γ ray of 89.4 keV. The coupling is eQVzz, for the excited level's tabulated quadrupole moment Q of +231 mb (Stone, IAEA, INDC(NDS)-0833, 2021). A site's number counts its element's sites in the structure's order.", "The isomer shift is against Ru metal, from the density at the nucleus by a straight line that is fitted to the measured shifts of 11 sites. Four of those are complex ions, which we calculated in salts of our own choice. We haven't compared this nucleus's calculated couplings with measured ones.", "Spin–orbit coupling is left out, which can move the gradients at and beside W and Ir. In our tests it moved some heavy elements' by next to nothing, and Bi's in Bi₂Se₃ by over half."], "structure": {"cell": {"a": 4.354, "b": 9.502, "c": 5.473}, "sites": [["W", "4b", 0.25, 0.1675, 0], ["Ru", "4b", 0.25, 0.1666, 0.4978], ["Ru", "4b", 0.25, 0.4159, 0.7488], ["Ir", "4b", 0.25, 0.4165, 0.2465]], "relaxed_in": "r²SCAN", "starting_structure": "a calculated one from the Open Quantum Materials Database"}, "values": {"sites": {"Ru1": {"isomer_shift_mm_per_s": -0.03, "quadrupole_coupling_mm_per_s": -0.34, "Vzz_1e21_V_per_m2": -4.36, "asymmetry": 0.07, "Vzz_axis": "along a"}, "Ru2": {"isomer_shift_mm_per_s": -0.01, "quadrupole_coupling_mm_per_s": -0.31, "Vzz_1e21_V_per_m2": -3.99, "asymmetry": 0.11, "Vzz_axis": "along a"}}, "mean_isomer_shift_mm_per_s": -0.02}, "ground_state": {"method": "r²SCAN", "program": "dft", "energy_above_hull_meV_per_atom": 13, "magnetic_order": "none"}, "notes_on_the_results": {"notes": ["By Löwdin's projections, Ru1's d orbitals hold 7.25 electrons, and dxy + dx²−y² − (dxz + dyz)/2 − dz² is −0.01, with z along the axis of Vzz; Ru2's d orbitals hold 7.25 electrons, and dxy + dx²−y² − (dxz + dyz)/2 − dz² is −0.02, with z along the axis of Vzz. These counts move charge from anions to cations, so they compare only between sites with like neighbours, and to about 0.03 electron. A positive imbalance makes Vzz more positive, but uneven p orbitals, which aren't counted, often outweigh it.", "The remaining notes are on the crystal's structure and ground state.", "The crystal lies 13 meV per atom above another structure of this formula, one built by analogy with a form of WOs₂Ir, in space group Cmcm."]}, "run_times": {"this_property": ["r²SCAN single point with electric field gradients, 2 runs (8 atoms): 30 s (1,728 k-points) and 48 s (3,510 k-points) on 16 vCPUs (Intel Xeon).", "r²SCAN single point (8 atoms, 864 k-points): 36 s on 4 vCPUs (AMD EPYC).", "Together these used 23 vCPU-minutes."]}}